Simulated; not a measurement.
{"formula": "Li3Sc2PuTe6", "space_group": "C2/m", "property": "band gap", "method": {"name": "HSE06, without phonons or spin–orbit coupling", "program": "dft", "known_error": "We have no test on such magnets, and in our tests on four magnetic dioxides of actinides HSE06 missed the measured gap by 0.3 eV on average."}, "notes": ["Whether the gap is direct is judged in the zone of the magnetic cell, which is twice as large as the crystal's primitive cell and folds its bands.", "Spin–orbit coupling, which is left out, splits a partly filled f shell, and may change this gap markedly.", "The remaining notes are on the crystal's structure and ground state.", "A partly filled 5f shell has several states in r²SCAN, and a calculation can end in one that is up to 0.1 eV per atom above the lowest, with another gap and another ranking of the magnetic orders.", "r²SCAN+rVV10 can choose the wrong magnetic order, or give one to a crystal that really has none."], "caution": "The crystal's structure or ground state is in some doubt; see the notes after the results.", "values": {"band_gap_eV": 1.35, "gap_type": "direct", "least_direct_gap_eV": 1.35, "band_gap_with_spin_orbit_eV": null}, "structure": {"cell": {"a": 7.334, "b": 12.786, "c": 7.353, "beta": 109.7}, "sites": [["Li", "2a", 0, 0, 0], ["Li", "4g", 0, 0.3383, 0], ["Sc", "4h", 0, 0.1672, 0.5], ["Pu", "2d", 0, 0.5, 0.5], ["Te", "4i", 0.2332, 0, 0.749], ["Te", "8j", 0.242, 0.1755, 0.2517]], "relaxed_in": "r²SCAN+rVV10", "starting_structure": "a calculated one from the Alexandria database"}, "ground_state": {"method": "r²SCAN+rVV10", "program": "dft", "energy_above_hull_meV_per_atom": 20, "band_gap_eV": 0.65, "band_gap_with_spin_orbit_eV": 0.57, "magnetic_order": "antiferromagnetic"}, "notes_on_the_results": {"notes": ["HSE06 with spin–orbit coupling isn't set up here for magnets. The change that the coupling makes in r²SCAN+rVV10 would leave a gap of 1.27 eV, but what it does to this partly filled shell there needn't hold in HSE06.", "The remaining notes are on the crystal's structure and ground state.", "The ground state's moments on plutonium are the spins alone, without the orbital moments that spin–orbit coupling brings. The real moments on plutonium, and their order, may be quite different, or they may vanish.", "The ground state's band edges weren't searched for again with spin–orbit coupling, so its gap with that may be too wide."]}, "run_times": {"this_property": ["HSE06 single point with band energies, 2 runs (24 atoms, 12 k-points, bands at 7 k-points, spin-polarised): 38 to 48 min each on 32 vCPUs (Intel Xeon).", "PBEsol+U single point, 2 runs (24 atoms, 4 k-points, spin-polarised): 43 s to 5.8 min each on 4 vCPUs (Intel Xeon).", "PBEsol+U search for the lowest filling of the orbitals (24 atoms, 4 k-points, spin-polarised, light settings): 6.0 min on 4 vCPUs (Intel Xeon).", "Together these used 47 vCPU-hours."]}}